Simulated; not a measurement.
{"formula": "Sr2GaSbTe5", "space_group": "Cmc2_1", "property": "refractive index and optical absorption", "method": {"name": "r²SCAN+rVV10 by independent particles, moved to HSE06's gap, without excitons, local fields, phonons or spin–orbit coupling", "program": "dft", "known_error": "In our tests on 54 crystals with direct gaps over 1.2 eV, it missed the refractive index measured below the gap by 3% on average, while Abbe numbers were about a quarter too high, and absorption near the edge was often only half the measured."}, "notes": ["If p, d or f levels of Sb and Te form a band edge, spin–orbit coupling mixes them, which can brighten a weak or forbidden transition, though not one that parity forbids, and can shrink the spread between polarisations.", "The remaining notes are on the crystal's structure and ground state.", "Without spin–orbit coupling, a narrow gap in r²SCAN+rVV10 of a compound of Sb, Te, Hg or Tl can be too wide as well as too narrow."], "caution": "Some of these results are doubtful; see the notes after them.", "values": {"refractive_index_at_long_wavelengths": 3.33, "electronic_permittivity": 11.1, "refractive_index_at_589_nm": 4.43, "refractive_index_at_589_nm_by_polarisation": {"along a": 5.18, "along b": 3.75, "along c": 4.25}, "birefringence_at_long_wavelengths": 0.269, "birefringence_at_589_nm": 1.43, "abbe_number": null, "onset_of_direct_absorption_at_1_per_μm_eV": 1.43, "onset_above_band_gap_eV": 0.56, "onset_of_direct_absorption_at_10_per_μm_eV": 2.03, "direct_absorption_at_589_nm_per_μm": 13, "efficiency_of_an_ideal_solar_cell_0.5_μm_thick_by_direct_absorption_percent": 17.0}, "structure": {"cell": {"a": 4.377, "b": 19.837, "c": 13.618}, "sites": [["Sr", "4a", 0, 0.1121, 0], ["Sr", "4a", 0, 0.1256, 0.3669], ["Ga", "4a", 0, 0.4371, 0.2471], ["Sb", "4a", 0, 0.211, 0.6586], ["Te", "4a", 0, 0.0448, 0.6359], ["Te", "4a", 0, 0.2824, 0.0071], ["Te", "4a", 0, 0.3122, 0.3202], ["Te", "4a", 0, 0.3556, 0.6813], ["Te", "4a", 0, 0.4971, 0.911]], "relaxed_in": "r²SCAN+rVV10", "starting_structure": "a calculated one from the Alexandria database"}, "ground_state": {"method": "r²SCAN+rVV10", "program": "dft", "energy_above_hull_meV_per_atom": 15, "magnetic_order": "none"}, "notes_on_the_results": {"notes": ["Every transition is moved up by 0.29 eV, which makes the least direct gap 1.27 eV, as in HSE06. The band gap in HSE06 is 0.87 eV, and without phonons nothing is absorbed between the two.", "The transition across r²SCAN+rVV10's least direct gap, at Γ, is weak: its Kane energy 2|p|²/m is 1.00 eV, as a mean over polarisations (0.00 along a, 3.0 along b and 0.00 along c). The first transition at that point whose mean Kane energy is 1 eV or more lies 0.15 eV higher.", "Some polarisation reaches 1 per μm at 1.33 eV, and at 1.48 eV all of them do, a spread of 0.15 eV. By axis, it is first reached at 1.48 eV along a, 1.33 eV along b and 1.43 eV along c.", "Up to 8 eV, the mean ε₂, smoothed by 0.1 eV, has a peak of 16 at 3.5 eV.", "Light of 589 nm lies above the direct gap, so the index there is the real part of a complex one, which we haven't tested and which can change fast with the wavelength. The mean index doesn't rise from 656 nm to 486, where it is 4.14 and 3.95, so it has no Abbe number.", "Sunlight (AM1.5G) offers 52.1 mA/cm² above the band gap of 0.87 eV, of which a film 500 nm thick on a mirror, with no reflection at its front, absorbs 32.3 by direct transitions. With only the radiative loss of a perfect absorber with that gap, a film's efficiency would be 17.0%. With so indirect a gap a real film also absorbs with a phonon's help, as silicon does, and could be far more efficient.", "Spin–orbit coupling, which is left out, narrows the least direct gap by 0.15 eV, and may move the onsets by as much.", "The onsets share the error of HSE06's gap. In our tests on 27 semiconductors to which it gave under 1 eV, HSE06 missed the measured gap by 0.2 eV on average."]}, "run_times": {"this_property": ["HSE06 single point with band energies (18 atoms, 24 k-points, bands at 2 k-points): 48 s on 32 vCPUs (AMD EPYC).", "r²SCAN+rVV10 single point with independent-particle optics (18 atoms, 81 k-points, 250 bands, k·p interpolation between the k-points): 79 s on 16 vCPUs (Intel Xeon).", "r²SCAN+rVV10 single point with independent-particle optics (18 atoms, 81 k-points, 1 k-point for the optics, 50 empty bands): 47 s on 16 vCPUs (AMD EPYC).", "Together these used 59 vCPU-minutes."]}}